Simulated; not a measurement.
{"material": "amorphous Si₆₉Al₃₁ oxynitride with 37% N", "family": "silicate glasses and oxynitrides", "design": {"base": "Si", "second": "Al", "second_percent": 31, "third": null, "third_percent": 0, "fourth": null, "fourth_percent": 0, "nitrogen": 37}, "nominal_atomic_percent": {"Al": 12.12, "N": 22.53, "O": 38.36, "Si": 26.99}, "method": "The learned potential PET-MAD-S 1.6 cooled 6 melts of about 99 atoms (starting temperature 3500 to 4400 K) at 78 to 96 K/ps, with its pressure corrected to DFT's, to 45% of their starting temperature, and then to 300 K in a few ps. r²SCAN+rVV10 then relaxed each glass's atoms and volume at 0 K. Springs kept the hot anions from pairing. So fast a quench leaves more disorder than a real glass has, and the composition may really crystallise or unmix. VASP then calculated the cells in r²SCAN+rVV10 at one k-point, without spin. A cell counts as relaxed if no force is over 0.15 eV/Å. A learned potential proposes how the ions follow a strain or a field, and directions in which it slides are pinned. That can leave one cell's modulus a fifth too high. The moduli are Voigt's averages, an upper bound. Neighbours are counted within 1.32 times the cation's usual distance to its three nearest anions, and their means are over the cations. The mean bond length averages each kind of bond's median. The formation energy is from the elements' crystals and molecules, whose runs had their own cutoff and k-meshes, with no correction. The electrons' responses are plain r²SCAN's. The spectrum is of independent electrons on a finer mesh, with the empty bands raised by HSE06's shift. Tauc's line is fitted where α is 30,000 to 200,000 per cm, and no gap is given where it ends well below the cells' lowest transitions. The index is at 633 nm, from ε∞ in a finite field, with that spectrum's dispersion.", "check_against_measurements": {"summary": "Against measurements on dense films and bulk glasses of oxides and oxynitrides, this method's mean error, and its root-mean-square error in a change, were: density 1% low and 5% (45 cases); Young's modulus 18% low and 21% (29 cases); index 1% high and 3% (34 cases); dielectric constant κ 3% low and 37% (76 cases); Tauc gap 13% low and 23% (31 cases, and 1 with no value). Over amorphous materials of all sorts, they were 1% high and 2% for 50 bond lengths, and 1% high and 13% for 53 coordination numbers. No formation energy or thermal conductivity was compared.", "properties": {"density": {"bar": "met", "least_change_taken_as_resolved": "12%"}, "Young's modulus": {"bar": "missed, with an error in a change of 21% (23% among films), against a bar of 11% and 64% for predicting no change", "least_change_taken_as_resolved": "26%"}, "refractive index": {"bar": "missed, with an error in a change of 4.1% among films, against a bar of 3.5% and 19% for predicting no change", "least_change_taken_as_resolved": "7%"}, "dielectric constant κ": {"bar": "missed, with an error in a change of 37% (45% among films), against a bar of 15% and 90% for predicting no change", "least_change_taken_as_resolved": "45%"}, "Tauc gap": {"bar": "missed, with an error in a change of 23%, against a bar of 9% and 39% for predicting no change", "least_change_taken_as_resolved": "26%"}, "mean bond length": {"bar": "missed, with an error in a change of 2.7% among films, against a bar of 2% and 22% for predicting no change", "least_change_taken_as_resolved": "4%"}, "mean coordination number": {"bar": "missed, with an error in a change of 13% (15% among films), against a bar of 10% and 69% for predicting no change", "least_change_taken_as_resolved": "17%"}}}, "density_g_per_cm3": {"mean": 2.82, "standard_error": 0.031, "cells": 6}, "youngs_modulus_gpa": {"mean": 151.235, "standard_error": 5.324, "cells": 6}, "refractive_index": {"mean": 1.748, "standard_error": 0.007, "cells": 4}, "static_dielectric_constant": {"mean": 6.957, "standard_error": 0.34, "cells": 4}, "tauc_gap_ev": {"mean": 5.314, "standard_error": 0.307, "cells": 4}, "mean_coordination": {"mean": 4.069, "standard_error": 0.03, "cells": 6}, "mean_bond_length_angstrom": {"mean": 1.727, "standard_error": 0.003, "cells": 6}, "formation_energy_ev_per_atom": {"mean": -2.244, "standard_error": 0.012, "cells": 6}, "reuss_lower_bound_on_youngs_modulus_gpa": 142.319, "neighbours": {"Al": {"N": {"number": 1.597, "median_distance_angstrom": 1.863}, "O": {"number": 2.639, "median_distance_angstrom": 1.818}}, "N": {"Al": {"number": 0.858, "median_distance_angstrom": 1.863}, "Si": {"number": 2.216, "median_distance_angstrom": 1.722}}, "O": {"Al": {"number": 0.837, "median_distance_angstrom": 1.818}, "Si": {"number": 1.507, "median_distance_angstrom": 1.636}}, "Si": {"N": {"number": 1.856, "median_distance_angstrom": 1.722}, "O": {"number": 2.138, "median_distance_angstrom": 1.636}}}, "spectrum": {"note": "Near and below the gap it includes the defect states that so fast a quench leaves.", "photon_energy_ev": [4.3, 4.8, 5.3, 5.8, 6.3, 6.8, 7.3, 7.8, 8.3], "epsilon_2": [0.004, 0.02, 0.059, 0.113, 0.215, 0.414, 0.719, 1.116, 1.556]}, "notes_on_the_results": {"remarks": ["HSE06's highest filled and lowest empty levels at Γ, which may be a defect's, lie 4.63, 4.61, 4.44, 4.02 eV apart in the cells. It puts the six levels on each side of the gap 0.97 eV further apart, on average, than r²SCAN does.", "Tauc's line is fitted to the cells' mean r²SCAN spectrum of independent electrons, raised by that much, where α is 30,000 to 200,000 cm⁻¹. α first reaches 10,000 cm⁻¹ at 5.40 eV and 100,000 cm⁻¹ at 7.10 eV.", "The cells' own indices are 1.742, 1.752, 1.767, 1.732, and those cells' mean density is 2.853 g/cm³."]}, "run_times": ["melt and quench on the learned potential PET-MAD-S 1.6 (with VASP's single points, to correct its pressure), 6 runs (97 to 102 atoms): 4,908 to 5,677 s each on 4 vCPUs (AMD EPYC).", "r²SCAN+rVV10 relaxation in VASP, 6 runs (97 to 102 atoms): 203 to 278 s each on 16 vCPUs (AMD EPYC, Intel Xeon).", "r²SCAN response to a field in VASP, 4 runs (97 to 100 atoms): 440 to 627 s each on 16 vCPUs (AMD EPYC, Intel Xeon).", "r²SCAN+rVV10 force constants in VASP, 4 runs (97 to 100 atoms): 380 to 555 s each on 16 vCPUs (AMD EPYC, Intel Xeon).", "r²SCAN+rVV10 elastic constants in VASP, 6 runs (97 to 102 atoms): 629 to 1,012 s each on 16 vCPUs (AMD EPYC, Intel Xeon).", "HSE06 levels in VASP, 4 runs (97 to 100 atoms): 100 to 115 s each on 16 vCPUs (AMD EPYC).", "r²SCAN optical spectrum in VASP, 4 runs (97 to 100 atoms): 322 to 651 s each on 16 vCPUs (AMD EPYC, Intel Xeon)."]}